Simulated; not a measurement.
{"formula": "SrCeScO4", "space_group": "Cmc2_1", "property": "Bader charges", "method": {"name": "r²SCAN+U (U = 1 eV on Ce), with Bader's analysis of the density", "program": "our DFT code", "known_error": "In our tests on over 100 crystals, our DFT code's and VASP's mean charges of an element differed by 0.01 e in the median, and by about 0.3 e at most, in perchlorates, where our DFT code's match a calculation with all the electrons."}, "notes": ["A Bader charge is not an oxidation state: in a salt it's usually smaller, and in an alloy it also counts how the atoms share the space.", "Our own script averages the atoms' charges, and gives any maximum of the density on a bond between two like atoms of a non-metal or metalloid to those atoms.", "The remaining notes are on the crystal's structure and ground state.", "In our tests on UO₂, CeO₂ and CeF₃, the gap in r²SCAN+U was about 1 to 3 eV too narrow (against the measured gaps in Chen and Kaltsoyannis, J. Phys. Chem. C 126, 11426, 2022; Lukens et al., Chemical Science, 2023; and Itoh et al., Journal of Luminescence, 2009).", "r²SCAN+U can choose the wrong magnetic order, or give one to a crystal that really has none."], "caution": "The crystal's structure or ground state is in some doubt; see the notes after the results.", "values": {"mean_charges_e": {"Sr": 1.58, "Ce": 2.08, "Sc": 2.04, "O": -1.42}, "mean_basin_volumes_Å3": {"Sr": 16.6, "Ce": 18.8, "Sc": 8.0, "O": 14.7}}, "structure": {"cell": {"a": 5.672, "b": 12.335, "c": 5.847}, "sites": [["Sr", "4a", 0, 0.1049, 0], ["Ce", "4a", 0, 0.3922, 0.026], ["Sc", "4a", 0, 0.2462, 0.5164], ["O", "4a", 0, 0.0834, 0.5779], ["O", "4a", 0, 0.4294, 0.4279], ["O", "8b", 0.2447, 0.273, 0.7709]], "relaxed_in": "r²SCAN+U (U = 1 eV on Ce)", "starting_structure": "a calculated one from the Materials Project"}, "ground_state": {"method": "r²SCAN+U", "program": "our DFT code", "energy_above_hull_meV_per_atom": 35, "magnetic_order": "ferromagnetic", "kind_of_order_is_decided_in_this_method": false}, "notes_on_the_results": {"notes": ["The remaining notes are on the crystal's structure and ground state.", "The magnetic order is undecided, since the lowest states are too close to rank with confidence."]}, "run_times": {"this_property": ["Our DFT code, r²SCAN+U single point with Bader charges (14 atoms, 200 k-points, spin-polarised): 67 s on 16 vCPUs (Intel Xeon)."]}}